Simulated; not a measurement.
{"formula": "Ca(N3)2", "space_group": "Fddd", "property": "point defect", "of": {"defect": "S on N's site", "site": ["N", "32h", 0.0261, 0.3065, 0.9986]}, "method": {"name": "r²SCAN supercell at one k-point, searched from several starting structures in PBEsol, corrected for its size, and set against HSE06's band edges", "program": "VASP 6.6.1, with our DFT code for the band edges and the permittivity, and pydefect 0.10.1 for the correction", "known_error": "Twenty donors' levels were 0.15 eV from measured ones on average, but the seven deeper than 0.1 eV were 0.4 off and the worst 1.4; formation energies were 0.5 eV off for Schottky and Frenkel pairs, nearly all in halides, and a like calculation of neutral oxygen vacancies was 0.8 eV off."}, "notes": ["Charges from +1 to −1 were calculated, in a supercell of 56 atoms whose images lie 9.9 Å apart. There, at one mean-value k-point, away from Γ, VASP relaxed eleven defect structures with PBEsol, and then, with r²SCAN, the best at each charge that the defect held. A relaxation stops, often at its first step in the second functional, once it is predicted to gain under 4 meV more in the first or 8 meV in the second, and that gain is counted. One that runs out of steps may have up to 50 meV left. The size correction (after Kumagai and Oba) uses a static permittivity of 5.1 to 9.6 by axis. Of two sites it is on the one that is lowest at a charge of +1, by 1.47 eV in PBEsol. Its other charges were started only there, and on another site its levels may differ.", "Only the nearest neighbours are listed, so longer bonds may be left out.", "The remaining notes are on the crystal's structure and ground state.", "r²SCAN makes azides too stable beside N₂. So an azide can seem stable though the real one would release energy by giving off N₂.", "The gap in r²SCAN is typically 20 to 30% too narrow, by our tests."], "caution": "Some of these results are doubtful; see the notes after them.", "structure": {"origin_choice": 2, "cell": {"a": 5.909, "b": 11.049, "c": 11.28}, "sites": [["Ca", "8a", 0.125, 0.125, 0.125], ["N", "16g", 0.125, 0.125, 0.4994], ["N", "32h", 0.0261, 0.3065, 0.9986]], "relaxed_in": "r²SCAN", "starting_structure": "a calculated one from the Materials Project"}, "values": {"stable_charges": null, "transition_levels": null, "formation_energy_with_fermi_level_at_valence_band_top_eV": null, "formation_energy_with_fermi_level_in_mid_gap_eV": null}, "ground_state": {"method": "r²SCAN", "program": "our DFT code", "energy_above_hull_meV_per_atom": 86, "magnetic_order": "none"}, "notes_on_the_results": {"notes": ["The band edges are HSE06's, by our DFT code, 4.8 eV apart. Aligned by the mean electrostatic potential, HSE06's valence-band top lies 0.45 eV below r²SCAN's, and its conduction-band bottom 0.38 eV above r²SCAN's, whose gap is 3.93 eV with the supercell's settings. Unless it is said below, a deep level stays put while those edges move, so its depth changes by that edge's shift.", "The defect's levels aren't settled, since at a charge of −1 a run didn't finish or didn't settle.", "The study goes on without counting those runs of the defect, so none of the numbers below is settled. As the Fermi level rises through the gap, the defect's charge goes from +1 to 0, then −1. (+1/0) lies 1.96 eV above the valence-band top and 2.80 eV below the conduction-band bottom. (0/−1) lies 2.77 eV above the valence-band top and 2.00 eV below the conduction-band bottom. A missing state could only deepen the donor level.", "At a charge of +1, it has 1 N at 1.52 Å, where N had 1 N at 1.17 Å. At a charge of 0, with one unpaired electron and 93% of the atoms' spin on two N and one S, it has 1 N at 1.68 Å, where N had 1 N at 1.17 Å, and lies 0.4 Å off the site. At a charge of −1, it has 1 N at 2.11 Å, where N had 1 N at 1.17 Å, and lies 0.3 Å off the site, and one N atom has moved 0.9 Å away from the defect's site.", "Formation energy, not settled: 4.38 eV with the Fermi level in mid-gap (2.41 eV at the valence-band top and 2.37 eV at the conduction-band bottom), with chemical potentials, counted from the elements at 0 K, of −2.98 eV for S and 0.00 eV for N, in equilibrium with solid CaN₂ from the Materials Project and solid CaS from the Materials Project. By these energies the crystal can't form from N₂ at 1000 K and 1 bar (−1.03 eV for N), so, of the growths that its competing phases allow, the one that needs the least of that gas is taken, whether or not it is the best. These energies put the crystal 77 meV per atom above its competing phases of other formulas, so it is taken as level with them, which narrows the chemical potentials' range or fixes them.", "At a charge of −1 the defect can capture a hole from the valence-band top, which frees 2.77 eV. Its luminescence isn't settled, since its levels aren't, so these numbers are only for information. The atoms then move, by 2.9 amu^½ Å in mass-weighted distance, and give 1.15 eV to phonons, so the emission peaks at 1.61 eV. Of that relaxation, 0.40 eV is the correction for the cell's size, mostly for the ions' polarisation beyond it. The motion and its forces are only those within the cell. By the forces that set off that motion, the phonons' mean energy is 71 meV, and so the Huang–Rhys factor is 16. That makes the band 0.68 eV wide at half its height in the cold, and 0.72 eV at 300 K. The two states' parabolas cross 0.56 eV up, which is the classical barrier to capture without light. Any error in HSE06's gap passes into these energies.", "At a charge of −1 at least one starting structure didn't settle, or rearranged the whole cell, and is left out.", "The remaining notes are on the crystal's structure and ground state.", "Learned potentials relaxed some other structures of this formula and put them higher, and DFT didn't calculate them, so one may still be lower."]}, "run_times": {"this_property": ["Our DFT code, r²SCAN single point (14 atoms, 45 k-points): 6 s on 4 vCPUs (Intel Xeon Platinum 8259CL).", "Our DFT code, HSE06 single point with band energies (14 atoms, 45 k-points, bands at 4 k-points): 38 s on 16 vCPUs (AMD EPYC).", "Our DFT code, r²SCAN single point with band energies (14 atoms, 5×5×5 k-mesh, bands at 4 k-points): 9 s on 4 vCPUs (AMD EPYC).", "Our DFT code, r²SCAN DFPT Γ-point phonons, permittivity and Born charges with their ground state (14 atoms, 45 k-points, further k-points of its own for the field's response): 15 s on 16 vCPUs (AMD EPYC).", "pydefect, finite-size charge corrections, 10 runs: 2 to 3 s each on 4 vCPUs (AMD EPYC), summing to 28 s.", "Its runs, timed or not, include those on the perfect crystal, and any on an element, but not those behind its hull of competing phases."]}}